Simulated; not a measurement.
{"formula": "Ag3Sb", "space_group": "Pmmn", "property": "surface energy and work function", "of": {"face": "(0 1 0)", "terminations": ["AgSb, with 2 Ag at 1.50 Å beneath it as cut", "2 Ag, with AgSb at 1.50 Å beneath it as cut"]}, "method": {"name": "r²SCAN on a slab", "program": "dft", "known_error": "In our r²SCAN tests, work functions were 0.2 eV too low on average and up to 0.7 (37 faces of 16 crystals), and five elements' mean surface energies within 21% of measurement; compounds' are untested."}, "notes": ["The surface stress is rough: in our test on one face of a metal, it went from 0.8 to 1.9 N/m with the mesh and the thickness.", "The cut breaks 23.1 Ag–Ag (2.96 to 3.14 Å) and 23.1 Ag–Sb (2.98 to 3.14 Å) bonds per nm², for the two new faces together.", "The slab's two sides differ, so its energy and stress are their means, and any pair of numbers is in the order of the terminations.", "The slab is bare and stoichiometric. A learned potential (PET-OMat) chose its cut and starting positions, from which r²SCAN relaxed it, with its middle held. A reconstruction may have been missed, and no other thickness was tried.", "The values leave out spin–orbit coupling."], "structure": {"origin_choice": 2, "cell": {"a": 4.873, "b": 5.999, "c": 5.326}, "sites": [["Ag", "2a", 0.25, 0.25, 0.1734], ["Ag", "4e", 0.25, 0.0016, 0.6537], ["Sb", "2b", 0.25, 0.75, 0.1713]], "relaxed_in": "r²SCAN", "starting_structure": "a measured one from the Crystallography Open Database", "slab": {"atoms": 24, "thickness_A": 18.0, "surface_cell": {"a": 4.87, "b": 5.33, "gamma": 90.0}}}, "values": {"mean_surface_energy_J_per_m2": 0.62, "work_function_eV": [4.65, 4.05], "mean_tensile_surface_stress_averaged_over_directions_N_per_m": 1.0, "outer_atoms_move_out_from_slab_middle_A": [{"Ag": -0.24, "Sb": 0.07}, {"Ag": -0.27}]}, "ground_state": {"method": "r²SCAN", "program": "dft", "energy_above_hull_meV_per_atom": 44, "magnetic_order": "none"}, "notes_on_the_results": {"notes": ["Another cut of this face gives 0.64 J/m²."]}, "run_times": {"this_property": ["The learned potential PET-OMat, first guess at the structure, which DFT may not use (8 atoms): 8 s on 4 vCPUs (Intel Xeon).", "The learned potential PET-OMat, screening and relaxations of candidate slabs, 3 runs (at most 112 atoms): from 26 s (1 face) to 2.9 min (12 faces) on 16 vCPUs (AMD EPYC), summing to 4.8 min.", "r²SCAN relaxation in a fixed cell, 4 runs (cell with vacuum): from 27 s (24 atoms, 56 k-points, 4 steps) to 2.3 min (48 atoms, 32 k-points, 5 steps) on 16 vCPUs (AMD EPYC), summing to 4.1 min.", "r²SCAN single point, 8 runs: from 13 s (8 atoms, 1,452 k-points) to 2.3 min (48 atoms, 72 k-points, cell with vacuum) on 16 vCPUs (AMD EPYC), summing to 5.7 min.", "Together these used 3.9 vCPU-hours.", "These runs were for 4 cuts of its faces together."]}}